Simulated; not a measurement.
{"formula": "Sr2Sb2O5", "space_group": "Pnma", "property": "relaxed structure and formation energy", "method": {"name": "r²SCAN", "program": "dft", "known_error": "On oxides and halides in our tests, it missed measured formation enthalpies by 0.07 eV per atom and volumes by 1% on average. Its competing phases and elements may have used any of our builds. Put on one zero, their energies agreed within 0.13 meV per atom in nine of ten, but about one magnetic run in fifty ended in another state."}, "notes": ["A learned potential took the relaxation's first steps, and DFT finished it. No distortion of lower symmetry was looked for, except any that an order of spins or orbitals brings, so the crystal may be unstable against one.", "The values with spin–orbit coupling rest on a further run, with no atom moved. All the others leave it out.", "The hull is built from a list of measured and predicted phases of these elements, in the same method. Most of those were relaxed by a learned potential and then loosely by DFT, which in a few left the potential's cell as it was.", "A label such as Sr1 counts that element's sites, in the structure's order.", "The formation energy is relative to fcc Sr (ferromagnetic in r²SCAN, unlike the real metal; the moments lower that metal by about 8 meV per Sr atom), rhombohedral Sb and O₂ molecules.", "Our list of phases has no other structure of this formula, so none was compared.", "The gap in r²SCAN is typically 20 to 30% too narrow, by our tests."], "values": {"formation_energy_eV_per_atom": -2.311, "energy_above_hull_meV_per_atom": 0, "cohesive_energy_eV_per_atom": 4.85, "band_gap_eV": 2.57, "gap_is_direct": false, "least_direct_gap_eV": 2.68, "density_g_per_cm3": 5.02, "volume_Å3_per_atom": 18.31, "magnetic_order": "none", "formation_energy_with_spin_orbit_eV_per_atom": -2.305, "band_gap_with_spin_orbit_eV": 2.57, "least_direct_gap_with_spin_orbit_eV": 2.68, "dimensions_of_bonding": 3, "is_polar": false, "nearest_neighbours_Å": {"Sb–O": 1.93, "Sr–O": 2.51}, "neighbours": {"Sr1": "6 O (4 at 2.51 and 2 at 2.59 Å) [distorted SrO₆ trigonal prism]", "Sr2": "7 O (4 at 2.56, 2 at 2.63 and 1 at 2.87 Å)", "Sb1 and Sb2": "3 O at 1.93 to 2.01 Å [SbO₃ trigonal pyramid]", "O1": "2 Sb at 2.01 Å (142° apart) and 1 Sr at 2.87 Å", "O2 and O3": "1 Sb at 1.93 Å and 3 Sr at 2.51 to 2.63 Å"}, "shortest_distances_of_other_pairs_Å": {"Sr–Sb": 3.49, "Sb–Sb": 3.61, "Sr–Sr": 3.81}, "lowest_mixture_of_other_formulas": [{"formula": "Sr2Sb2O7", "space_group": "Imma", "share_of_atoms": 0.489, "formation_energy_eV_per_atom": -2.335, "structure_is_from": "the Materials Project"}, {"formula": "Sr6Sb2O11", "space_group": "P1", "share_of_atoms": 0.422, "formation_energy_eV_per_atom": -2.655, "structure_is_by_analogy": true}, {"formula": "Sb", "share_of_atoms": 0.089}], "energy_above_that_mixture_meV_per_atom": -49}, "structure": {"cell": {"a": 14.174, "b": 6.091, "c": 7.637}, "sites": [["Sr", "4c", 0.0616, 0.25, 0.1245], ["Sr", "4c", 0.0702, 0.25, 0.6261], ["Sb", "4c", 0.3154, 0.25, 0.3777], ["Sb", "4c", 0.3207, 0.25, 0.8765], ["O", "4c", 0.2724, 0.25, 0.6286], ["O", "8d", 0.0864, 0.5181, 0.3693], ["O", "8d", 0.0915, 0.5183, 0.8806]], "relaxed_in": "r²SCAN", "before_relaxation": {"source": "a guess, made by putting other elements into another crystal's structure, and relaxing or resizing it with learned potentials", "space_group": "Pnma", "cell": {"a": 14.235, "b": 6.093, "c": 7.615}, "sites": [["Sr", "4c", 0.0598, 0.25, 0.1246], ["Sr", "4c", 0.0705, 0.25, 0.6267], ["Sb", "4c", 0.3146, 0.25, 0.3784], ["Sb", "4c", 0.3213, 0.25, 0.878], ["O", "4c", 0.2712, 0.25, 0.6301], ["O", "8d", 0.0858, 0.5177, 0.3691], ["O", "8d", 0.0923, 0.5177, 0.8816]]}}, "notes_on_the_results": {"notes": ["Through its 6 O, Sr1 shares edges with 6 Sr and 1 Sb, and corners with 4 Sb. Through its 7 O, Sr2 shares edges with 6 Sr and 1 Sb, and corners with 6 Sb. Through its 3 O, each Sb shares an edge with 1 Sr, and corners with 5 Sr and 1 Sb (Sb–O–Sb 142°).", "The relaxed crystal is itself among the listed phases, one built by analogy with a form of Sr₂Bi₂O₅.", "No moments survive from a start with parallel spins.", "The band gap is indirect, from Γ to a point near k = (0, 0.3, 0). The least direct gap lies at a point near k = (0, 0.21, 0). Here k is in the reciprocal axes of the conventional cell."]}, "run_times": {"relaxation_and_ground_state": ["The learned potential PET-MAD, first guess at the structure, which DFT may not use (36 atoms): 11 s on 4 vCPUs (Intel Xeon).", "r²SCAN single point, 2 runs (36 atoms): 16 s (18 k-points, spin-polarised) and 17 s (60 k-points) on 16 vCPUs (AMD EPYC).", "r²SCAN single point (36 atoms, 12 k-points): 27 s on 4 vCPUs (AMD EPYC).", "r²SCAN relaxation (36 atoms, 18 k-points, 5 steps): 15 s on 16 vCPUs (AMD EPYC).", "r²SCAN single point with band energies, 2 runs (36 atoms, 18 k-points): 18 s (bands at 24 k-points) and 24 s (bands at 36 k-points) on 16 vCPUs (AMD EPYC).", "r²SCAN+SOC single point with band energies (36 atoms, 12 k-points, bands at 12 k-points): 55 s on 16 vCPUs (Intel Xeon).", "Together these used 41 vCPU-minutes."]}}